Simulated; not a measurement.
{"formula": "TmAgSe2", "space_group": "P2_12_12_1", "property": "point defect", "of": {"defect": "Pm on Tm's site"}, "method": {"name": "HSE06 supercell at one k-point, with the atoms held where r²SCAN left them after a search in PBEsol, and corrected for its size, with the 4f electrons of Pm held in the core, as many as Pm³⁺ has", "program": "VASP 6.6.1, with our DFT code for the band gap and the permittivities, and pydefect 0.10.1 for the correction", "known_error": "This sort of defect wasn't checked systematically, but donors' levels deeper than 0.1 eV were 0.3 eV from measured ones on average, and anion vacancies' 0.5 eV; any level at which the 4f shell of Pm gains or loses an electron is missing, and so is any charge that needs one."}, "notes": ["Charges from +2 to −2 were calculated, in a supercell of 64 atoms whose images lie 10.8 Å apart. There, at one mean-value k-point, away from Γ, VASP relaxed 15 defect structures with PBEsol, and then, with r²SCAN, the best at each charge that the defect held. A relaxation stops, often at its first step in the second functional, once it is predicted to gain under 4 meV more in the first or 8 meV in the second, and that gain is counted. One that runs out of steps may have up to 50 meV left. The size correction (after Kumagai and Oba) uses a static permittivity of 14.7 to 17.6 by axis.", "The 4f electrons of Pm are held in the core, so any band edge, level or trapping that they would bring is left out.", "An electron that might trap itself beside it wasn't sought. Only the nearest neighbours are listed, so longer bonds may be left out.", "The remaining notes are on the crystal's structure and ground state.", "Tm is calculated as trivalent, with its 4f electrons held in the core, so their moment and levels are left out. Its PAW file is pslibrary's, regenerated with an added f projector that was set by agreement with VASP.", "Tm's empty 4f level may really lie below the conduction band, and narrow the gap.", "r²SCAN puts Cu's and Ag's filled d levels too high, so such a compound's gap is typically 0.6 to 1.1 eV too narrow, and can close."], "structure": {"cell": {"a": 4.169, "b": 6.803, "c": 13.614}, "sites": [["Ag", "4a", 0.0122, 0.208, 0.3761], ["Tm", "4a", 0.2275, 0.7098, 0.3715], ["Se", "4a", 0.2271, 0.585, 0.7258], ["Se", "4a", 0.2324, 0.9846, 0.5276]], "relaxed_in": "r²SCAN", "starting_structure": "a calculated one from the Materials Project"}, "values": {"host_band_gap_eV": 2.05, "stable_charges": [0], "transition_levels": []}, "ground_state": {"method": "r²SCAN", "program": "our DFT code", "energy_above_hull_meV_per_atom": 5, "magnetic_order_without_4f_moments": "none"}, "notes_on_the_results": {"notes": ["VASP then ran HSE06 on one of the defect's structures and on the perfect cell, with the atoms held. Those are the states that were stable in r²SCAN or might become so, and the hybrid hasn't tested any other charge. The valence-band top is the perfect cell's highest level, moved by r²SCAN's step from its k-point to the true top, and the gap of 2.1 eV is HSE06's by our DFT code. The 4f electrons of Tm are held in the core, so any band edge, level or trapping that they would bring is left out.", "The defect is neutral at every Fermi level, with no level found in the gap. No positive state was found to be stable in the gap. No negative state was found to be stable in the gap.", "Counting from the valence-band top, the study from r²SCAN's energies, in the same gap, has no level in the gap.", "At a charge of 0, it has 6 Se at 2.90 to 2.93 Å and 3 Ag at 3.50 Å, where Tm had 6 Se at 2.81 to 2.84 Å and 3 Ag at 3.52 Å.", "The remaining notes are on the crystal's structure and ground state.", "The crystal lies 5 meV per atom above another structure of this formula, one built by analogy with a form of TmAgTe₂, in space group P-42_1m."]}, "run_times": {"this_property": ["Our DFT code, r²SCAN single point (16 atoms, 24 k-points): 23 s on 4 vCPUs (AMD EPYC).", "Our DFT code, HSE06 single point with band energies (16 atoms, 24 k-points, bands at 2 k-points): 3.6 min on 16 vCPUs (AMD EPYC).", "Our DFT code, r²SCAN single point with band energies (16 atoms, 64 k-points, bands at 4 k-points): 29 s on 4 vCPUs (AMD EPYC).", "Our DFT code, r²SCAN DFPT Γ-point phonons, permittivity and Born charges with their ground state (16 atoms, 48 k-points, 960-point k-mesh for the field's response in a reduced basis): 4.7 min on one H100 GPU.", "pydefect, finite-size charge corrections, 13 runs: 2 to 3 s each on 4 vCPUs (AMD EPYC), summing to 33 s.", "Its runs, timed or not, include those on the perfect crystal, and the semilocal search for the defect's structures."]}}